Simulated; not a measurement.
{"formula": "AuSbF6", "space_group": "P-1", "property": "refractive index and optical absorption", "method": {"name": "r²SCAN by independent particles, moved to HSE06's gap, without excitons, local fields, phonons or spin–orbit coupling", "program": "dft", "known_error": "In our tests on 54 crystals with direct gaps over 1.2 eV, it missed the refractive index measured below the gap by 3% on average, while Abbe numbers were about a quarter too high, and absorption near the edge was often only half the measured."}, "notes": ["Local fields would lower the index and the absorption most for light polarised perpendicular to its chains. If p, d or f levels of Au and Sb form a band edge, spin–orbit coupling mixes them, which can brighten a weak or forbidden transition, though not one that parity forbids, and can shrink the spread between polarisations.", "The onsets share the error of HSE06's gap. In our tests on 31 oxides and halides of Zn, Cd, Ga, In, Ge, Sn or Sb, HSE06's gap was nearly always narrower than the measured one, by 0.55 eV on average.", "The remaining notes are on the crystal's structure and ground state.", "In our tests on compounds of Rh, Ir, Pd, Pt or Au with oxygen or a halogen, the gap in r²SCAN was typically 30 to 50% narrower than HSE06's, which may itself be too wide.", "With spin–orbit coupling a gap in r²SCAN is usually too narrow, so it needn't be nearer the real one than the gap without."], "caution": "Some of these results are doubtful; see the notes after them.", "values": {"refractive_index_at_long_wavelengths": 1.56, "electronic_permittivity": 2.43, "refractive_index_at_589_nm": 1.58, "refractive_index_at_589_nm_by_polarisation": {"at 47° from a": 1.56, "at 27° from b": 1.57, "at 29° from c": 1.62}, "birefringence_at_long_wavelengths": 0.044, "birefringence_at_589_nm": 0.06, "abbe_number": 27, "onset_of_direct_absorption_at_1_per_μm_eV": 3.22, "onset_above_band_gap_eV": 0.25, "onset_of_direct_absorption_at_10_per_μm_eV": 7.45, "direct_absorption_at_589_nm_per_μm": 0, "efficiency_of_an_ideal_solar_cell_0.5_μm_thick_by_direct_absorption_percent": 2.5}, "structure": {"cell": {"a": 5.045, "b": 4.987, "c": 6.756, "alpha": 60.6, "beta": 76.05, "gamma": 62.41}, "sites": [["Au", "1a", 0, 0, 0], ["Sb", "1f", 0.5, 0, 0.5], ["F", "2i", 0.2156, 0.1073, 0.3084], ["F", "2i", 0.1811, 0.2103, 0.6747], ["F", "2i", 0.5232, 0.4157, 0.3031]], "relaxed_in": "r²SCAN", "starting_structure": "a calculated one, made by putting other elements into a structure from the Materials Project or the Crystallography Open Database and relaxing it with the learned potential PET-OMat"}, "ground_state": {"method": "r²SCAN", "program": "dft", "energy_above_hull_meV_per_atom": 50, "magnetic_order": "none"}, "notes_on_the_results": {"notes": ["Every transition is moved up by 1.08 eV, which makes the least direct gap 3.11 eV, as in HSE06. The band gap in HSE06 is 2.97 eV, and without phonons nothing is absorbed between the two.", "The transition across r²SCAN's least direct gap, at Γ, is forbidden or nearly so: its Kane energy 2|p|²/m is under 0.01 eV. No transition at that point up to 3.0 eV higher has a mean Kane energy of 1 eV.", "Some polarisation reaches 1 per μm at 3.17 eV, and at 4.42 eV all of them do, a spread of 1.25 eV. The first polarisation lies at 39° from c and the last at 47° from a, 88° apart.", "Up to 10 eV, the mean ε₂, smoothed by 0.1 eV, has peaks of 0.33 at 4.3 eV and 2.2 at 9.0 eV.", "Sunlight (AM1.5G) offers 2.0 mA/cm² above the band gap of 2.97 eV, of which a film 500 nm thick on a mirror, with no reflection at its front, absorbs 1.0 by direct transitions. With only the radiative loss of a perfect absorber with that gap, a film's efficiency would be 2.5%.", "Spin–orbit coupling, which is left out, narrows the least direct gap by 0.24 eV, and may move the onsets by as much.", "The remaining notes are on the crystal's structure and ground state.", "The crystal's relaxation moved far from the starting structure."]}, "run_times": {"this_property": ["HSE06 single point with band energies (8 atoms, 75 k-points, bands at 7 k-points): 15 s on 16 vCPUs (AMD EPYC).", "r²SCAN single point with independent-particle optics (8 atoms, 144 k-points, 72-point k-mesh for the optics, 66 bands, k·p interpolation between the k-points): 47 s on 4 vCPUs (AMD EPYC).", "r²SCAN single point with independent-particle optics (8 atoms, 144 k-points, 1 k-point for the optics, 13 empty bands): 14 s on 4 vCPUs (AMD EPYC).", "Together these used 8.1 vCPU-minutes."]}}